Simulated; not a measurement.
{"formula": "Ca3Ir2Ge2", "space_group": "Pbcm", "property": "relaxed structure and formation energy", "method": {"name": "r²SCAN", "program": "our DFT code", "known_error": "On alloys and other crystals with few anions or none in our tests, it missed measured formation enthalpies by 0.05 eV per atom and volumes by 1.5% on average. Its competing phases and elements may have used any of our builds. Put on one zero, their energies agreed within 0.13 meV per atom in nine of ten, but about one magnetic run in fifty ended in another state."}, "notes": ["A learned potential took the relaxation's first steps, and DFT finished it. No distortion of lower symmetry was looked for, except any that an order of spins or orbitals brings, so the crystal may be unstable against one.", "The values with spin–orbit coupling rest on a further run, with no atom moved. All the others leave it out. In our tests on six compounds, our DFT code and VASP differed by 0.01 eV per atom on average in the coupling's effect on the formation energy.", "The hull is built from a list of measured and predicted phases of these elements, in the same method. Most of those were relaxed by a learned potential and then loosely by DFT, which in a few left the potential's cell as it was.", "In our tests the cohesive energies of 22 transition metals missed by 0.4 eV per atom on average, and a compound carries its elements' errors in proportion.", "The states at the Fermi level are averaged over about 0.1 eV.", "A label such as Ca1 counts that element's sites, in the structure's order.", "The formation energy is relative to fcc Ca, fcc Ir and diamond Ge.", "Our list of phases has no other structure of this formula, so none was compared."], "structure": {"cell": {"a": 5.739, "b": 7.787, "c": 13.497}, "sites": [["Ca", "4d", 0.1295, 0.2331, 0.25], ["Ca", "8e", 0.3616, 0.6093, 0.5988], ["Ir", "8e", 0.1395, 0.5259, 0.0914], ["Ge", "4c", 0.0982, 0.25, 0], ["Ge", "4d", 0.349, 0.5806, 0.25]], "relaxed_in": "r²SCAN", "before_relaxation": {"source": "a calculated one from the Alexandria database", "space_group": "Pbcm", "cell": {"a": 5.775, "b": 7.837, "c": 13.609}, "sites": [["Ca", "4d", 0.1288, 0.2347, 0.25], ["Ca", "8e", 0.3607, 0.6088, 0.5989], ["Ir", "8e", 0.1391, 0.5264, 0.0919], ["Ge", "4c", 0.1007, 0.25, 0], ["Ge", "4d", 0.3503, 0.5824, 0.25]]}}, "values": {"formation_energy_eV_per_atom": -0.767, "energy_above_hull_meV_per_atom": 0, "cohesive_energy_eV_per_atom": 4.8, "band_gap_eV": 0.0, "states_at_fermi_level_per_eV_per_atom": 0.32, "unenhanced_sommerfeld_coefficient_mJ_per_K2_per_mol_of_atoms": 0.76, "density_g_per_cm3": 7.16, "volume_Å3_per_atom": 21.54, "magnetic_order": "none", "formation_energy_with_spin_orbit_eV_per_atom": -0.753, "band_gap_with_spin_orbit_eV": 0.0, "states_at_fermi_level_with_spin_orbit_per_eV_per_atom": 0.32, "dimensions_of_bonding": 3, "is_polar": false, "nearest_neighbours_Å": {"Ir–Ge": 2.49, "Ca–Ir": 2.94, "Ca–Ge": 2.98}, "neighbours": {"Ca1": "5 Ge at 2.98 to 3.38 Å, 4 Ir (2 at 3.09 and 2 at 3.13 Å) and 6 Ca (2 at 3.61, 2 at 3.69 and 2 at 3.77 Å)", "Ca2": "4 Ir at 2.94 to 3.12 Å, 5 Ge at 3.02 to 3.55 Å and 5 Ca at 3.45 to 3.77 Å", "Ir": "3 Ge (2 at 2.49 and 1 at 2.54 Å), 6 Ca at 2.94 to 3.13 Å and 1 Ir at 2.97 Å", "Ge1": "4 Ir (2 at 2.49 and 2 at 2.54 Å) and 8 Ca at 3.15 to 3.55 Å", "Ge2": "2 Ir at 2.49 Å (118° apart) and 7 Ca at 2.98 to 3.22 Å"}, "lowest_mixture_of_other_formulas": [{"formula": "Ca2Ir2Ge", "space_group": "C2/c", "share_of_atoms": 0.536, "formation_energy_eV_per_atom": -0.71, "structure_is_by_analogy": true}, {"formula": "Ca2IrGe2", "space_group": "C2/m", "share_of_atoms": 0.357, "formation_energy_eV_per_atom": -0.756, "structure_is_from": "OQMD"}, {"formula": "Ca2Ge", "space_group": "Pnma", "share_of_atoms": 0.107, "formation_energy_eV_per_atom": -0.723, "structure_is_from": "the Materials Project"}], "energy_above_that_mixture_meV_per_atom": -40}, "notes_on_the_results": {"notes": ["The relaxed crystal is itself among the listed phases, one from Alexandria.", "No moments survive from a start with parallel spins."]}, "run_times": {"relaxation_and_ground_state": ["The learned potential PET-MAD, first guess at the structure, which DFT may not use (28 atoms): 14 s on 4 vCPUs (AMD EPYC).", "Our DFT code, r²SCAN single point (28 atoms, 16 k-points, spin-polarised): 99 s on 4 vCPUs (Intel Xeon).", "Our DFT code, r²SCAN single point, 3 runs (28 atoms): from 15 s (150 k-points) to 31 s (60 k-points, spin-polarised, light settings) on 16 vCPUs, summing to 76 s.", "Our DFT code, r²SCAN relaxation (28 atoms, 105 k-points, 6 steps): 60 s on 16 vCPUs (Intel Xeon).", "Our DFT code, r²SCAN single point with band energies (28 atoms, 105 k-points, bands at 88 k-points): 67 s on 16 vCPUs (Intel Xeon).", "Our DFT code, r²SCAN single point with density of states (28 atoms, 40 k-points, 320-point k-mesh for the density of states): 20 s on 16 vCPUs (AMD EPYC).", "Our DFT code, r²SCAN+SOC single point with density of states (28 atoms, 40 k-points, 320-point k-mesh for the density of states): 3.0 min on 16 vCPUs (Intel Xeon).", "Together these used 1.9 vCPU-hours."]}}